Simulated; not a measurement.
{"formula": "Ti2VO4", "space_group": "Fdd2", "property": "relaxed structure and formation energy", "method": {"name": "r²SCAN+U (U = 1.4 eV on Ti and 1 eV on V)", "program": "dft", "known_error": "On oxides and halides with a U in our tests, it missed measured formation enthalpies by 0.03 eV per atom and volumes by 1% on average. Its competing phases and elements may have used any of our builds. Put on one zero, their energies agreed within 0.13 meV per atom in nine of ten, but about one magnetic run in fifty ended in another state."}, "notes": ["A learned potential took the relaxation's first steps, and DFT finished it. No distortion of lower symmetry was looked for, except any that an order of spins or orbitals brings, so the crystal may be unstable against one.", "The hull is built from a list of measured and predicted phases of these elements, in the same method. Most of those were relaxed by a learned potential and then loosely by DFT, which in a few left the potential's cell as it was.", "The energies of the metals with a U, and of O₂, F₂ and Cl₂, each have a shift that is fitted to measured formation enthalpies.", "A label such as O1 counts that element's sites, in the structure's order.", "The formation energy is relative to Ti's fitted energy, V's fitted energy and O₂'s fitted energy.", "Our list of phases has no other structure of this formula, so none was compared.", "In our tests on oxides, the gap in r²SCAN with a U missed measured ones by 0.5 eV on average, and was about as often too wide as too narrow.", "r²SCAN+U can choose the wrong magnetic order, or give one to a crystal that really has none."], "caution": "Some of these results are doubtful; see the notes after them.", "values": {"formation_energy_eV_per_atom": -2.832, "energy_above_hull_meV_per_atom": 49, "band_gap_eV": 0.62, "gap_is_direct": false, "least_direct_gap_eV": 0.74, "density_g_per_cm3": 4.71, "volume_Å3_per_atom": 10.62, "magnetic_order": "ferrimagnetic", "kind_of_order_is_decided_in_this_method": true, "net_moment_μB_per_formula_unit": 1.0, "dimensions_of_bonding": 3, "is_polar": true, "nearest_neighbours_Å": {"Ti–O": 1.94, "V–O": 2.07}, "neighbours": {"Ti": "6 O at 1.94 to 2.24 Å [TiO₆ octahedron, uneven bonds, angles 81 to 110°]", "V": "6 O (2 at 2.07, 2 at 2.09 and 2 at 2.12 Å) [VO₆ octahedron, angles 83 to 103°]", "O1": "3 Ti (1 at 1.94, 1 at 2.09 and 1 at 2.10 Å) and 1 V at 2.12 Å", "O2": "3 Ti (1 at 2.05, 1 at 2.19 and 1 at 2.24 Å) and 2 V at 2.07 and 2.09 Å"}, "shortest_distances_of_other_pairs_Å": {"Ti–V": 2.72, "Ti–Ti": 3.08, "V–V": 3.82}, "lowest_mixture_of_other_formulas": [{"formula": "Ti2O3", "space_group": "Immm", "share_of_atoms": 0.476, "formation_energy_eV_per_atom": -3.146, "structure_is_from": "OQMD"}, {"formula": "TiVO3", "space_group": "R-3", "share_of_atoms": 0.476, "formation_energy_eV_per_atom": -2.905, "structure_is_from": "the Materials Project"}, {"formula": "V", "share_of_atoms": 0.048}], "energy_above_that_mixture_meV_per_atom": 49}, "structure": {"cell": {"a": 9.823, "b": 9.999, "c": 6.056}, "sites": [["Ti", "16b", 0.027, 0.2547, 0], ["V", "8a", 0, 0, 0.2346], ["O", "16b", 0.1025, 0.3315, 0.2665], ["O", "16b", 0.1226, 0.3312, 0.7272]], "relaxed_in": "r²SCAN+U (U = 1.4 eV on Ti and 1 eV on V)", "before_relaxation": {"source": "a calculated one from the Alexandria database", "space_group": "Fdd2", "cell": {"a": 9.984, "b": 10.118, "c": 5.897}, "sites": [["Ti", "16b", 0.0218, 0.2486, 0], ["V", "8a", 0, 0, 0.2396], ["O", "16b", 0.1095, 0.3378, 0.264], ["O", "16b", 0.1236, 0.3338, 0.7385]]}}, "notes_on_the_results": {"notes": ["Through its 6 O, Ti shares a face with 1 V, edges with 2 Ti and 2 V, and corners with 8 Ti (Ti–O–Ti 120 to 141°) and 2 V. Through its 6 O, V shares faces with 2 Ti, edges with 4 Ti, and corners with 4 Ti and 4 V (V–O–V 133°).", "The lowest calculated mixture of competing phases rests on the fitted energy of V, with which that metal's compounds are usually off by 0.1 eV for each of its atoms, and seldom by over 0.3. Alloys and other metal-rich compounds of V are left out in r²SCAN+U, and one of them might lower the mixture.", "Occupations of the d shells' natural orbitals, out of 1 for each spin, with U = 1.4 eV on Ti and 1 eV on V: Ti, majority 0.94, 0.24, 0.18, 0.13, 0.11 and minority 0.22, 0.18, 0.14, 0.11 × 2; V, majority 0.97, 0.94, 0.86, 0.19, 0.17 and minority 0.15 × 2, 0.10, 0.07, 0.05.", "The electrons with a U may settle in several states, and this is the lowest that a search found in this cell.", "The band gap runs from the top of the valence bands at a point near k = (0, 0.92, 0) in the majority spin to the bottom of the conduction bands at a point near k = (0, 0.34, 0) in the other. The least direct gap within one spin lies at a point near k = (0, 0.5, 0). Here k is in the reciprocal axes of the conventional cell."]}, "run_times": {"relaxation_and_ground_state": ["The learned potential PET-OMat, first guess at the structure, which DFT may not use (14 atoms): 9 s on 4 vCPUs (Intel Xeon).", "r²SCAN+U single point, 17 runs (14 atoms): from 10 s (32 k-points, spin-polarised, light settings) to 1.7 min (5×5×5 k-mesh, spin-polarised, light settings) on 4 vCPUs, summing to 13 min.", "r²SCAN+U single point, 14 runs (spin-polarised): from 13 s (14 atoms, 4×4×4 k-mesh) to 1.9 min (28 atoms, 64 k-points, light settings) on 16 vCPUs, summing to 10 min.", "r²SCAN+U single point (28 atoms, 128 k-points, spin-polarised): 6 s on one H100 GPU.", "r²SCAN+U search for the lowest filling of the orbitals, 2 runs (14 atoms, 3×3×3 k-mesh, spin-polarised, light settings): 60 s to 4.5 min each on 4 vCPUs.", "r²SCAN+U relaxation, 3 runs (spin-polarised): from 1.8 min (14 atoms, 5×5×5 k-mesh, 7 steps) to 3.2 min (14 atoms, 5×5×5 k-mesh, 14 steps) on 4 vCPUs, summing to 7.7 min.", "r²SCAN+U relaxation, 3 runs (14 atoms, 5×5×5 k-mesh, spin-polarised): from 28 s (4 steps) to 64 s (8 steps) on 16 vCPUs (AMD EPYC), summing to 2.2 min.", "r²SCAN+U relaxation (28 atoms, 60 k-points, spin-polarised, 2 steps): 5 s on one H100 GPU.", "r²SCAN+U single point with band energies, 3 runs (14 atoms, 256 k-points, spin-polarised): from 28 s (bands at 14 k-points) to 44 s (bands at 136 k-points) on 4 vCPUs, summing to 1.9 min.", "Together these used 5.2 vCPU-hours and 11 s of an H100."]}}